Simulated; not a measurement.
{"subject": "Diffusion of one Pb adatom on bare wurtzite ZnO(10-10)", "series": ["Adatoms on bare wurtzite ZnO(10-10), in which the adatom changes", "Pb adatoms on bare faces of compounds and semiconductors, in which the substrate changes"], "substrate": "The cell has Zn₆₄O₆₄ and one adatom, in 12.90 × 10.39 Å at 90°, and is 24.8 Å high. The slab was cut from the bulk crystal, with 4 bilayers, of which the lowest 2 are held. Its back is bare. Its lattice constants are r²SCAN+rVV10's. The clean slab was relaxed in each semilocal method, also from one random shake, which found nothing lower by over 0.02 eV.", "method": {"r²SCAN+rVV10": "Plane-wave PAW in the DFT code, with a cutoff of 570 eV (the middle of a smooth one), 2 × 2 k-points shifted off Γ, Gaussian smearing of 0.01 eV extrapolated to zero, and a dipole correction. Spin is collinear, with a free moment. Each site and saddle is converged to 0.03 eV/Å on DFT's own forces, and each saddle's DFT curvature along its path is negative or nearly zero, unless a doubt says otherwise. Forces had an SCF tolerance of 1e-6 eV an atom, which is looser than the default. Each energy had the default, and the program's search for lower electronic states.", "rev-vdW-DF2": "Converged in the same way in the same cell, with a cutoff of 510 eV. Its points began at r²SCAN+rVV10's, and it had no search of its own for other sites or paths.", "PBEsol": "Converged in the same way in the same cell, with a cutoff of 510 eV. r²SCAN+rVV10's points didn't give its barriers, so it had a search of its own, from those paths.", "HSE06+D3(BJ)": "Single points on r²SCAN+rVV10's structures, at 510 eV, with the search for lower electronic states. D3 has its published weights, under which its coefficients can jump along a path, so the barriers are HSE06's without it. Only each route's highest saddle was repeated.", "search": "The learned potential PET-MAD-S v1.6.0 and then PET-OMat-S v1.0.0, corrected to this case's 73 r²SCAN+rVV10 points, proposed the structures. From 18 unlike places it found 6 sites and traced 11 paths between sites. Exchange with the surface's atoms isn't covered. Every energy here is DFT's, but which sites a saddle joins, and the stability of each point in other directions, rest on that corrected potential. One more round let routes stop at minima beneath the surface that lie above the lowest site, and gave no clearly lower route on the corrected potential.", "left_out": "The energies have no zero-point or thermal part, and no spin–orbit coupling. The cell is neutral, and the surface has no defects but those named."}, "known_errors": ["Against 87 measured barriers on flat faces, mostly of metals, r²SCAN+rVV10's median error is 26% (0.08 eV), more often too high than too low, which misses our mark of 20%. Between cases that share an adatom or a substrate and differ by over 0.1 eV, it has the right order in 169 of 186 pairs, with a mean error of 47% of the mean difference. The measurements have errors too, and those of different laboratories sometimes differ severalfold. Only 9 of them aren't on metals (Ge(001), Si(001), TiO2(110), graphene), and there the median error is 31% (0.09 eV), or 26% in PBEsol.", "Against 26 measured adsorption energies of metal atoms, nearly all on metals, r²SCAN+rVV10's median error is 26% (0.53 eV; always guessing the measured median gives 15%), and it binds too strongly in 21. That misses our mark of 10%.", "A harder search from other starts, begun on another potential, was made for 19 random cases of this sort (4 slower ones, on the less symmetric faces above all, had not ended, and may do worse). It changed 1 of 18 barriers by over 0.03 eV (+0.12 eV), and 3 more had a value in only one of the searches. Rearranged structures are only met by chance, and it met one over 0.1 eV below the usual search's lowest in 4 of those cases. In one its lowest site was 0.1 eV (3%) lower.", "Thicker or wider slabs of this sort weren't tried with an adatom."], "meanings": "An adsorption energy is from the clean slab and the free atom, and is negative where the atom binds. A barrier for hopping is the highest saddle on the lowest route that was found from the adatom's lowest site to a copy of it, less that site's energy. A structure counts as rearranged, and not as a site, if an atom of the slab has left its place, or if the adatom lies over 2 Å below where it would touch the slab from above (by covalent radii).", "doubts": ["Some of these results are doubtful; see the notes after them."], "energies_eV": {"barrier for hopping, in the easiest direction": {"r²SCAN+rVV10": 0.234, "rev-vdW-DF2": 0.217, "PBEsol": 0.21, "HSE06": 0.236}, "barrier for hopping, in any other direction": {"r²SCAN+rVV10": 1.062, "rev-vdW-DF2": 1.248, "PBEsol": 1.213, "HSE06": 1.053}, "adsorption energy": {"r²SCAN+rVV10": -2.312, "rev-vdW-DF2": -2.492, "PBEsol": -2.399, "HSE06+D3(BJ)": -2.26}, "adsorption energy in the rearranged structure": {"r²SCAN+rVV10": -2.378}}, "agreement_between_methods": ["The barrier for hopping spans 0.026 eV among these 4 methods, or 12% of their mean size.", "The adsorption energy spans 0.232 eV among these 4 methods, or 10% of their mean size.", "They agree on the sign of each energy that more than one of them gives."], "rates_per_second": {"about": "At 25, 100, 250 and 400 °C, for crossing one copy of that saddle from the site that its barrier counts from, by transition-state theory with no tunnelling or recrossing. Every method takes r²SCAN+rVV10's prefactors, which treat the adatom alone, on a held slab, as a quantum harmonic oscillator. The prefactors haven't been checked against measurements, and an error of 0.1 eV in a barrier changes a rate 49-fold at 25 °C and 5.6-fold at 400 °C.", "hopping, in the easiest direction": {"prefactor": "9.1e12, 9.1e12, 9.0e12, 9.0e12 (assumed to be that for hopping in any other direction, so these rates may be tenfold off or more)", "r²SCAN+rVV10": "1.0e9, 6.3e9, 5.0e10, 1.6e11", "rev-vdW-DF2": "2.0e9, 1.1e10, 7.3e10, 2.1e11", "PBEsol": "2.6e9, 1.3e10, 8.5e10, 2.4e11", "HSE06": "9.4e8, 5.9e9, 4.8e10, 1.5e11", "fastest_over_slowest": "2.8, 2.2, 1.8, 1.6"}, "hopping, in any other direction": {"prefactor": "9.1e12, 9.1e12, 9.0e12, 9.0e12 (from vibrations of 1.8, 2.4 and 3.6 THz at the site, and 0.9 and 1.9 THz across the saddle)", "r²SCAN+rVV10": "1.0e-5, 4.1e-2, 5.3e2, 1.0e5", "rev-vdW-DF2": "7.3e-9, 1.3e-4, 8.5e0, 4.1e3", "PBEsol": "2.9e-8, 3.8e-4, 1.9e1, 7.4e3", "HSE06": "1.4e-5, 5.4e-2, 6.5e2, 1.2e5", "fastest_over_slowest": "2.0e3, 4.3e2, 76, 29"}}, "routes_in_r²SCAN+rVV10": {"barrier for hopping, in the easiest direction": "The route runs along [1-210]. On the corrected potential the route has 3 moves, of 0.6, 0.3 and 2.3 Å, and advances by (3.2, 0.0) Å. At its highest saddle it is mostly the surface's atoms that move.", "barrier for hopping, in any other direction": "The route runs across [1-210]. On the corrected potential the route has 5 moves, of 0.5, 0.3, 1.4, 2.8 and 1.0 Å, and advances by (0.0, -5.2) Å."}, "sites_and_saddles_in_r²SCAN+rVV10": {"lowest site": {"nearest_neighbours_A": "1 O at 2.25, 1 O at 2.52, 1 Zn at 2.75, 1 Zn at 3.01", "height_over_the_clean_slab's_outermost_atom_A": 1.79, "most_displaced_atom_of_the_slab": "O, by 1.00 Å, with its neighbours 1 Zn at 1.99, 1 Zn at 2.00, 1 Zn at 2.07, 1 Pb at 2.25 Å", "adatom's_Bader_charge_e": 0.79, "adatom's_Hirshfeld_moment_muB": 0.0, "highest_filled_and_lowest_empty_level_at_the_sampled_k_points_from_the_vacuum_eV": {"r²SCAN+rVV10": [-4.84, -3.75], "HSE06+D3(BJ)": [-4.98, -3.32]}, "atoms_around_the_adatom_A": "Pb 0.00 0.00 0.00; O -1.08 1.14 -1.61; O 1.87 0.04 -1.70; Zn -1.08 -1.98 -1.58; Zn 0.47 0.86 -2.85; Zn 1.98 -1.80 -2.17; O 0.38 -2.56 -2.82; Zn -2.80 0.79 -2.56; Zn -1.13 3.17 -1.99; O 0.62 2.79 -2.89"}, "saddle of the hop in the easiest direction": {"energy_over_the_lowest_site_eV": 0.234, "nearest_neighbours_A": "1 O at 2.25, 1 O at 2.49, 1 Zn at 2.72, 1 Zn at 3.06", "height_over_the_clean_slab's_outermost_atom_A": 1.84, "most_displaced_atom_of_the_slab": "Zn, by 0.64 Å", "adatom's_Bader_charge_e": 0.74, "adatom's_Hirshfeld_moment_muB": 0.0, "highest_filled_and_lowest_empty_level_at_the_sampled_k_points_from_the_vacuum_eV": {"r²SCAN+rVV10": [-4.43, -3.82], "HSE06+D3(BJ)": [-4.51, -3.46]}, "adatom's_rough_share_of_the_motion_along_the_path": 0.06, "atoms_around_the_adatom_A": "Pb 0.00 0.00 0.00; O -1.22 0.57 -1.81; O 1.77 0.12 -1.75; Zn -1.18 -1.85 -1.61; Zn 0.33 0.84 -2.92; Zn 1.85 -1.73 -2.18; O 0.25 -2.42 -2.91; Zn -2.93 0.79 -2.63; O 0.39 2.80 -2.87"}, "saddle of the hop in another direction": {"energy_over_the_lowest_site_eV": 1.062, "nearest_neighbours_A": "2 Zn at 2.90", "height_over_the_clean_slab's_outermost_atom_A": 2.19, "most_displaced_atom_of_the_slab": "Zn, by 0.18 Å", "adatom's_Bader_charge_e": 0.35, "adatom's_Hirshfeld_moment_muB": 1.3, "cell's_moment_muB": 2.0, "highest_filled_and_lowest_empty_level_at_the_sampled_k_points_from_the_vacuum_eV": {"r²SCAN+rVV10": [-4.79, -3.8], "HSE06+D3(BJ)": [-5.04, -3.46]}, "adatom's_rough_share_of_the_motion_along_the_path": 0.93, "atoms_around_the_adatom_A": "Pb 0.00 0.00 0.00; Zn -1.59 0.47 -2.38; Zn 1.59 0.47 -2.39; O 0.00 -0.27 -3.26; O 1.59 2.33 -2.16; O -1.59 2.33 -2.16; Zn 0.00 -2.21 -3.06; O 1.59 -2.82 -2.15; O -1.59 -2.82 -2.15"}, "other site 1": {"energy_over_the_lowest_site_eV": 0.159, "nearest_neighbours_A": "1 O at 2.30, 1 O at 2.69, 1 Zn at 2.89, 1 Zn at 2.95", "height_over_the_clean_slab's_outermost_atom_A": 1.78, "most_displaced_atom_of_the_slab": "Zn, by 0.69 Å", "adatom's_Bader_charge_e": 0.65, "adatom's_Hirshfeld_moment_muB": 0.0, "highest_filled_and_lowest_empty_level_at_the_sampled_k_points_from_the_vacuum_eV": {"r²SCAN+rVV10": [-4.38, -3.79]}, "atoms_around_the_adatom_A": "Pb 0.00 0.00 0.00; O -1.04 -0.94 -1.82; O 1.96 -0.77 -1.68; Zn -0.92 2.30 -1.50; Zn 0.50 -0.19 -2.90; O 0.55 1.72 -2.87; Zn -1.11 -2.79 -2.17; Zn -2.73 -0.22 -2.60; Zn 2.08 2.54 -2.11; Zn 2.09 -2.61 -2.07; O -2.61 1.71 -2.65"}, "other site 2": {"energy_over_the_lowest_site_eV": 0.198, "nearest_neighbours_A": "1 O at 2.31, 1 O at 2.43, 1 Zn at 2.79, 1 Zn at 3.06, 1 Zn at 3.20", "height_over_the_clean_slab's_outermost_atom_A": 1.84, "most_displaced_atom_of_the_slab": "Zn, by 0.54 Å", "adatom's_Bader_charge_e": 0.66, "adatom's_Hirshfeld_moment_muB": 0.0, "highest_filled_and_lowest_empty_level_at_the_sampled_k_points_from_the_vacuum_eV": {"r²SCAN+rVV10": [-4.24, -3.78]}, "atoms_around_the_adatom_A": "Pb 0.00 0.00 0.00; O 1.34 0.29 -1.86; O -1.66 0.17 -1.77; Zn 1.29 -1.79 -1.71; Zn -0.19 0.83 -2.93; Zn -1.71 -1.73 -2.08; O -0.15 -2.41 -2.94; O -0.21 2.78 -2.84; Zn 3.04 0.79 -2.64"}, "rearranged structure": {"energy_over_the_lowest_site_eV": -0.066, "nearest_neighbours_A": "1 O at 2.12, 2 O at 2.31, 1 Zn at 2.99", "height_over_the_clean_slab's_outermost_atom_A": 1.71, "most_displaced_atom_of_the_slab": "O, by 2.00 Å, with its neighbours 2 Zn at 1.96, 1 Pb at 2.12 Å", "adatom's_Bader_charge_e": 1.27, "adatom's_Hirshfeld_moment_muB": 0.0, "highest_filled_and_lowest_empty_level_at_the_sampled_k_points_from_the_vacuum_eV": {"r²SCAN+rVV10": [-4.78, -3.51]}, "atoms_around_the_adatom_A": "Pb 0.00 0.00 0.00; O 0.00 2.01 -0.67; O 1.44 -0.42 -1.76; O -1.44 -0.42 -1.76; Zn 0.00 0.55 -2.94; Zn 1.59 -2.25 -2.20; Zn -1.59 -2.25 -2.20; Zn -1.39 2.73 -1.86; Zn 1.39 2.73 -1.86; Zn 3.21 0.14 -2.53; Zn -3.21 0.14 -2.53; O 0.00 -3.15 -2.71"}}, "in_the_other_searches": {"PBEsol": {"lowest site": {"nearest_neighbours_A": "1 O at 2.25, 1 O at 2.51, 1 Zn at 2.75, 1 Zn at 3.00", "size_of_the_adatom's_moment_muB": 0.0}, "saddle of the easiest hop": {"nearest_neighbours_A": "1 O at 2.24, 1 O at 2.46, 1 Zn at 2.74, 1 Zn at 3.05", "size_of_the_adatom's_moment_muB": 0.0}}}, "clean_surface": {"band_edges_on_a_Γ_centred_2x2_mesh_from_the_vacuum_eV": {"r²SCAN+rVV10": [-5.91, -4.65], "HSE06+D3(BJ)": [-6.7, -4.17]}, "the_same_at_the_k_points_of_the_adatom's_runs,_which_can_miss_the_edges": {"r²SCAN+rVV10": [-6.07, -4.2], "HSE06+D3(BJ)": [-6.86, -3.74]}}, "free_atom": {"moment_muB": {"r²SCAN+rVV10": 2.0, "rev-vdW-DF2": 2.0, "PBEsol": 2.0, "HSE06+D3(BJ)": 2.0}, "has_fractional_occupations_in": ["rev-vdW-DF2", "PBEsol"]}, "notes_on_the_results": {"doubts": ["The search met a structure in which the atom has gone beneath the surface, or displaced or reacted with its atoms, and which is 0.07 eV lower in r²SCAN+rVV10 and 0.23 eV lower in PBEsol. So any barriers are those of a metastable adatom, and the barrier to that structure, which wasn't calculated, may be lower.", "In r²SCAN+rVV10, rev-vdW-DF2, PBEsol and HSE06+D3(BJ) the spin differs between a site and its saddle. The barrier assumes that it changes freely, and a crossing of the two states elsewhere on the path could lie higher."]}, "run_times": ["r²SCAN+rVV10 relaxation of a clean slab (128 atoms): 177 s on 16 vCPUs (AMD EPYC).", "search for sites and paths on the learned potential PET-MAD-S v1.6.0 (129 atoms): 384 s on 16 vCPUs (AMD EPYC).", "r²SCAN+rVV10 single points that steer the search in the DFT code, 18 runs (129 atoms): 22 to 47 s each on one H100.", "search for sites and paths on the learned potential PET-OMat-S v1.0.0, corrected to the DFT points so far, 13 runs (129 atoms): 274 to 971 s each on 16 vCPUs (AMD EPYC, Intel Xeon).", "r²SCAN+rVV10 points that settle a minimum, and its search for lower states, in the DFT code, 4 runs (129 atoms): 38 to 68 s each on one H100.", "r²SCAN+rVV10 points that settle a saddle, and its search for lower states, in the DFT code, 4 runs (129 atoms): 74 to 140 s each on one H100.", "r²SCAN+rVV10 single point of a clean slab, with the search for lower states, in the DFT code (128 atoms): 124 s on 16 vCPUs (AMD EPYC).", "r²SCAN+rVV10 states of a free atom in the DFT code (1 atoms): 298 s on 8 vCPUs (AMD EPYC).", "r²SCAN+rVV10 single point of a clean slab, for its band edges, in the DFT code (128 atoms): 7 s on one H200.", "r²SCAN+rVV10 single points for the adatom's vibrations in the DFT code, 2 runs (129 atoms): 31 to 34 s each on one H100.", "rev-vdW-DF2 relaxation of a clean slab, 2 runs (128 atoms): 33 to 136 s each on 16 vCPUs (AMD EPYC).", "rev-vdW-DF2 single point of a clean slab, with the search for lower states, in the DFT code (128 atoms): 88 s on 16 vCPUs (AMD EPYC).", "rev-vdW-DF2 states of a free atom in the DFT code (1 atoms): 73 s on 8 vCPUs (AMD EPYC).", "rev-vdW-DF2 points that settle a minimum, and its search for lower states, in the DFT code, 3 runs (129 atoms): 29 to 60 s each on one H100.", "rev-vdW-DF2 points that settle a saddle, and its search for lower states, in the DFT code, 3 runs (129 atoms): 44 to 53 s each on one H100.", "PBEsol relaxation of a clean slab, 2 runs (128 atoms): 18 to 107 s each on 16 vCPUs (AMD EPYC).", "PBEsol single point of a clean slab, with the search for lower states, in the DFT code (128 atoms): 101 s on 16 vCPUs (AMD EPYC).", "PBEsol states of a free atom in the DFT code (1 atoms): 90 s on 8 vCPUs (AMD EPYC).", "PBEsol points that settle a minimum, and its search for lower states, in the DFT code, 5 runs (129 atoms): 30 to 61 s each on one H100.", "PBEsol points that settle a saddle, and its search for lower states, in the DFT code, 10 runs (129 atoms): 35 to 118 s each on one H100.", "PBEsol single points that steer the search in the DFT code, 9 runs (129 atoms): 15 to 28 s each on one H100.", "HSE06+D3(BJ) single point of a clean slab, with the search for lower states, in the DFT code (128 atoms): 51 s on one H200.", "HSE06+D3(BJ) states of a free atom in the DFT code (1 atoms): 177 s on 8 vCPUs (AMD EPYC).", "HSE06+D3(BJ) single point of a clean slab, for its band edges, in the DFT code (128 atoms): 11 s on one H200.", "HSE06+D3(BJ) single points, with the search for lower states, in the DFT code (129 atoms): 141 s on one H100."]}